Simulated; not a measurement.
{"formula": "Zr2VZn", "space_group": "P4/mmm", "property": "Bader charges", "method": {"name": "r²SCAN, with Bader's analysis of the density", "program": "our DFT code", "known_error": "In our tests on over 100 crystals, our DFT code's and VASP's mean charges of an element differed by 0.01 e in the median, and by about 0.3 e at most, in perchlorates, where our DFT code's match a calculation with all the electrons."}, "notes": ["A Bader charge is not an oxidation state: in a salt it's usually smaller, and in an alloy it also counts how the atoms share the space.", "Our own script averages the atoms' charges, and gives any maximum of the density on a bond between two like atoms of a non-metal or metalloid to those atoms.", "Electrons between the atoms, as in an electride, count as an atom's unless the density has a maximum there.", "The remaining notes are on the crystal's structure and ground state.", "r²SCAN can give a metal moments that are too large, or that the real one lacks, and can choose the wrong order."], "values": {"mean_charges_e": {"Zr": 0.93, "V": -0.68, "Zn": -1.17}, "mean_basin_volumes_Å3": {"Zr": 17.6, "V": 20.1, "Zn": 20.6}}, "structure": {"cell": {"a": 3.363, "c": 6.706}, "sites": [["Zr", "2g", 0, 0, 0.253], ["V", "1c", 0.5, 0.5, 0], ["Zn", "1d", 0.5, 0.5, 0.5]], "relaxed_in": "r²SCAN", "starting_structure": "a calculated one from the Alexandria database"}, "ground_state": {"method": "r²SCAN", "program": "our DFT code", "energy_above_hull_meV_per_atom": 0, "magnetic_order": "antiferromagnetic"}, "run_times": {"this_property": ["Our DFT code, r²SCAN single point with Bader charges (8 atoms, 1,568 k-points, spin-polarised): 25 s on 16 vCPUs (AMD EPYC)."]}}